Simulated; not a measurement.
{"subject": "A step of wet etching: the Si–N bond of Si(OH)₃–NHSiH₃, attacked in water by water, with 4 further water molecules", "context": "The cluster is a free molecule that stands for one site of silicon nitride, with no lattice to hold it. The etchant is met in rinses and every aqueous bath. Clusters and etchants are crossed systematically, so this needn't be a workable etch, and one step's rate isn't a film's etch rate.", "cluster_smiles": "O[Si:1](O)(O)[NH:2][SiH3]", "etchant_smiles": "[OH2:3]", "numbered_atoms": "1 is the centre, 2 leaves it, and 3 or an atom like it attacks. Protons on N, O, S and halogens are free to move, so the names are of the starting forms.", "total_charge": 0, "method": {"search": "A learned potential (OrbMol-v2), with a correction for the solvent that we fitted to DFT, searched at random for the complexes, intermediates and saddles, with protons passing directly or by way of the other molecules. It kept only paths on which the named etchant breaks the named bond, though a water may bind the centre too, and which leave the cluster's other bonds whole. So an attack by another of the molecules, on another bond or on a capping group may be faster. Most of that search ran on a quicker network that we taught to copy the potential, which then refined the lowest. All structures are closed shells, so no path by way of radicals, or of the solid's own electrons and holes, was searched.", "structures_and_vibrations": "B3LYP-D4 in PySCF, in a C-PCM continuum of water with SMD's radii (but at least 2 Å for metals), then converged the lowest candidates, followed each saddle downhill to both its ends by relaxations in short steps, and gave the vibrations, by differences of its forces. Its basis is def2-SVP on H to F, and def2-TZVP on heavier atoms without the main groups' f functions, with diffuse functions on N, chalcogens and halogens. Every structure, vibration and energy here is from DFT or beyond. ", "energies": "Final energies are single points by PySCF, in the def2-TZVPD basis with density fitting, in SMD's continuum of water at 25 °C, with SMD18's radii for Br and I and at least 2 Å for each metal. Elements past Kr have def2's scalar-relativistic core potentials, and there is no other relativity, no spin–orbit coupling and no counterpoise correction. The second continuum is C-PCM, with 1.2 times the van der Waals radii (1.32 Å for H, and at least 2.4 Å for metals) and no surface tensions. The values in a vacuum are on the same structures. There most ions with two or more negative charges don't bind their last electrons, which only the basis holds in. CCSD(T) is a composite estimate of its basis limit in a vacuum, with ωB97M-V's solvation energy added: Hartree–Fock in quadruple zeta, MP2's correlation extrapolated from triple and quadruple zeta (both by PySCF), and Psi4's DLPNO-CCSD(T) less its local MP2 in triple zeta, with its normal cut-offs, but for a tight one on pairs and looser ones on triples. The bases are jun-cc-pV(n+d)Z for H, B to F and Al to Cl, cc-pwCVnZ for the d block, and aug-cc-pwCVnZ less its highest diffuse shell for the heavier p block, with core potentials from Cu on. The d block's outer cores and the heavier p block's d shells are correlated, and other cores are frozen. On 14 small reactions of ours, the local approximation was 0.014 eV (0.6% of their mean size) from canonical CCSD(T) on average, and at most 0.04 eV (3%), and bound every complex a little too weakly.", "charges_and_bond_orders": "Charges, Wiberg's bond orders (both in intrinsic atomic orbitals) and frontier levels are ωB97M-V's in SMD. Atoms are numbered by their lines in that point's own structure, and angles are in degrees.", "free_energies": "A free energy adds to each method's energy the zero-point and thermal terms of a rigid rotor and harmonic oscillator, with Grimme's free-rotor entropy for soft modes, at 1 mol/L. Each state is the lowest arrangement that was found for it, with no symmetry number or entropy of conformers, so values are for one bond. Changes of conformer and of hydrogen bonds, the moves of protons away from an intermediate's centre or within the reactants' and products' complexes, and a metal's uptake of water are all taken to be fast.", "barriers_and_rates": "The barrier is the largest rise in free energy along the path, from the separate reactants, their complex, or any intermediate that is reached before that rise's top. B3LYP-D4, with estimated thermal terms, judges which minima off the path are so reached. But where such a minimum seemed deep enough to raise the barrier, and its way in lay within about 30 kJ/mol of that top, ωB97M-V at 25 °C settles it for all methods. Every method's barrier is along the path that is lowest by ωB97M-V, which needn't be its own lowest. Rates are Eyring's, with no tunnelling or recrossing. The continuum is that of pure water at 25 °C at every temperature, which is a rough stand-in for a hot or concentrated bath, and its own entropy is counted in the energy. Bringing molecules together costs a gas's entropy here, so a barrier from the separate reactants probably grows too fast with temperature, by roughly 15 kJ/mol in 100 K, and these rates give no reliable activation energy."}, "known_errors": "These calculations missed their check against measurements, in every method. On 31 measured rates of molecules in water, ωB97M-V's barriers are 13 kJ/mol (17%) off on average, which is over a hundredfold in rate. It orders 49 of 53 clearly different pairs of molecules' rates rightly, but its differences are about as far off as the measured ones are large. Against 19 etch rates of Si, Ge and their compounds, each taken as one site's barrier, it's 27 kJ/mol (30%) off, and orders only 16 of 21 clear pairs rightly, so it doesn't predict selectivities. Its 22 activation energies are 30 kJ/mol (51%) too low on average. No molecule tested an oxidation, fluoride's attack on Si, or any bond of Si or Ge but Si–O, and nothing tested HfO₂, ZrO₂, a low-k film or any III–V compound but AlN. For Si–N bonds, ωB97M-V's barriers are 38 kJ/mol (40%) too low on average against six etch rates of silicon nitride, and they wrongly make it faster than silica in dilute HF. In our own tests, three new searches in place of the one, with an earlier and less thorough way of following them up, moved 102 barriers by 4 kJ/mol (6%) on average, 13 of them by over 10, and by at most 26. Converging and vibrating the structures again in a triple-zeta basis on every atom moved 21 smaller cases' barriers by 1.2 kJ/mol (1.4%) on average, and by at most 4. The forces leave out the grid's response. Adding it, on a finer grid, moved 34 structures' free energies by 0.3 kJ/mol on average (0.4% of a typical barrier), and by at most 3.", "separate_reactants": {"about": "The zero of every level is the cluster alone at 1 mol/L, and the etchant together with its waters at 11.1 mol/L, which is pure water's 55.3 shared among such clusters, each in the continuum.", "cluster": {"centre": "Si2", "centre's_charge": 1.91, "centre's_neighbours": [{"atoms": "Si2–N5", "group": "NH(Si), which leaves", "length_ang": 1.702, "bond_order": 0.78, "charge": -1.22, "hydrogen_bonds_accepted": 0}, {"atoms": "Si2–O1", "group": "OH", "length_ang": 1.643, "bond_order": 0.74, "charge": -0.91, "hydrogen_bonds_accepted": 0, "angle_from_the_leaving_atom": 114}, {"atoms": "Si2–O3", "group": "OH", "length_ang": 1.643, "bond_order": 0.74, "charge": -0.91, "hydrogen_bonds_accepted": 0, "angle_from_the_leaving_atom": 103}, {"atoms": "Si2–O4", "group": "OH", "length_ang": 1.643, "bond_order": 0.74, "charge": -0.91, "hydrogen_bonds_accepted": 0, "angle_from_the_leaving_atom": 115}], "highest_filled_eV": -9.897, "lowest_empty_eV": 0.642}, "etchant_with_its_waters": {"molecules": "5 H₂O", "highest_filled_eV": -11.423, "imaginary_modes_counted_as_real_per_cm": ["6i"]}}, "mechanism": "associative: the centre takes a new group, and the bond breaks afterwards", "lowest_path_found": [{"point": "the reactants' complex", "molecules": "Si₂H₇NO₃ + 5 H₂O", "free_energy_at_25_C_kJ_per_mol": {"ωB97M-V": 14.0, "PBE0-D3(BJ)": 10.8, "r²SCAN-D4": 6.9, "LC-ωPBE-D3(BJ)": 19.2, "ωB97M-V in C-PCM": 14.5}, "energy_without_thermal_terms_by_ωB97M-V_kJ_per_mol": -51.8, "centre": "Si2", "centre's_charge": 1.88, "centre's_neighbours": [{"atoms": "Si2–N5", "group": "NH(Si), which leaves", "length_ang": 1.708, "bond_order": 0.78, "charge": -1.21, "hydrogen_bonds_accepted": 0}, {"atoms": "Si2–O1", "group": "OH", "length_ang": 1.646, "bond_order": 0.74, "charge": -0.92, "hydrogen_bonds_accepted": 1, "angle_from_the_leaving_atom": 111}, {"atoms": "Si2–O3", "group": "OH", "length_ang": 1.642, "bond_order": 0.75, "charge": -0.94, "hydrogen_bonds_accepted": 0, "angle_from_the_leaving_atom": 110}, {"atoms": "Si2–O4", "group": "OH", "length_ang": 1.641, "bond_order": 0.75, "charge": -0.94, "hydrogen_bonds_accepted": 0, "angle_from_the_leaving_atom": 107}], "imaginary_modes_counted_as_real_per_cm": ["18i"]}, {"point": "saddle 1", "what": "Between the two ends of its descents, Si2–O10 forms.", "unstable_mode_per_cm": "142i", "that_mode_mostly_changes": ["Si2–O10"], "free_energy_at_25_C_kJ_per_mol": {"ωB97M-V": 77.6, "PBE0-D3(BJ)": 76.7, "r²SCAN-D4": 68.4, "LC-ωPBE-D3(BJ)": 79.2, "ωB97M-V in C-PCM": 83.7}, "energy_without_thermal_terms_by_ωB97M-V_kJ_per_mol": 10.3, "centre": "Si2", "centre's_charge": 1.83, "centre's_neighbours": [{"atoms": "Si2–N5", "group": "NH₂(Si), which leaves", "length_ang": 1.915, "bond_order": 0.45, "charge": -0.94, "hydrogen_bonds_accepted": 0}, {"atoms": "Si2–O1", "group": "OH", "length_ang": 1.654, "bond_order": 0.72, "charge": -0.92, "hydrogen_bonds_accepted": 0, "angle_from_the_leaving_atom": 92}, {"atoms": "Si2–O3", "group": "O", "length_ang": 1.58, "bond_order": 0.95, "charge": -1.06, "hydrogen_bonds_accepted": 2, "angle_from_the_leaving_atom": 99}, {"atoms": "Si2–O4", "group": "OH", "length_ang": 1.654, "bond_order": 0.73, "charge": -0.91, "hydrogen_bonds_accepted": 0, "angle_from_the_leaving_atom": 92}, {"atoms": "Si2–O10", "group": "OH₂", "length_ang": 2.315, "bond_order": 0.22, "charge": -0.77, "hydrogen_bonds_accepted": 0, "angle_from_the_leaving_atom": 171}]}, {"point": "intermediate 1", "what": "an adduct", "molecules": "Si₂H₉NO₄ + 4 H₂O", "free_energy_at_25_C_kJ_per_mol": {"ωB97M-V": 76.0, "PBE0-D3(BJ)": 72.9, "r²SCAN-D4": 63.4, "LC-ωPBE-D3(BJ)": 75.5, "ωB97M-V in C-PCM": 82.5}, "energy_without_thermal_terms_by_ωB97M-V_kJ_per_mol": 3.5, "centre": "Si2", "centre's_charge": 1.82, "centre's_neighbours": [{"atoms": "Si2–N5", "group": "NH₂(Si), which leaves", "length_ang": 1.974, "bond_order": 0.41, "charge": -0.94, "hydrogen_bonds_accepted": 0}, {"atoms": "Si2–O1", "group": "OH", "length_ang": 1.669, "bond_order": 0.7, "charge": -0.92, "hydrogen_bonds_accepted": 0, "angle_from_the_leaving_atom": 88}, {"atoms": "Si2–O3", "group": "O", "length_ang": 1.595, "bond_order": 0.9, "charge": -1.07, "hydrogen_bonds_accepted": 2, "angle_from_the_leaving_atom": 93}, {"atoms": "Si2–O4", "group": "OH", "length_ang": 1.668, "bond_order": 0.71, "charge": -0.92, "hydrogen_bonds_accepted": 0, "angle_from_the_leaving_atom": 88}, {"atoms": "Si2–O10", "group": "OH₂", "length_ang": 1.987, "bond_order": 0.36, "charge": -0.73, "hydrogen_bonds_accepted": 0, "angle_from_the_leaving_atom": 172}]}, {"point": "saddle 2", "what": "Between the two ends of its descents, H13 moves from O11 to O3.", "unstable_mode_per_cm": "764i", "that_mode_mostly_changes": ["O11–H13", "O3–H13"], "free_energy_at_25_C_kJ_per_mol": {"ωB97M-V": 85.0, "PBE0-D3(BJ)": 77.7, "r²SCAN-D4": 65.2, "LC-ωPBE-D3(BJ)": 82.2, "ωB97M-V in C-PCM": 88.9}, "energy_without_thermal_terms_by_ωB97M-V_kJ_per_mol": 22.3, "note": "By ωB97M-V, with the thermal terms, it lies under a neighbouring minimum, and so is no barrier from that side.", "centre": "Si2", "centre's_charge": 1.83, "centre's_neighbours": [{"atoms": "Si2–N5", "group": "NH₂(Si), which leaves", "length_ang": 1.973, "bond_order": 0.41, "charge": -0.94, "hydrogen_bonds_accepted": 0}, {"atoms": "Si2–O1", "group": "OH", "length_ang": 1.668, "bond_order": 0.7, "charge": -0.92, "hydrogen_bonds_accepted": 0, "angle_from_the_leaving_atom": 88}, {"atoms": "Si2–O3", "group": "OH", "length_ang": 1.607, "bond_order": 0.86, "charge": -1.03, "hydrogen_bonds_accepted": 0, "angle_from_the_leaving_atom": 91}, {"atoms": "Si2–O4", "group": "OH", "length_ang": 1.669, "bond_order": 0.7, "charge": -0.93, "hydrogen_bonds_accepted": 0, "angle_from_the_leaving_atom": 87}, {"atoms": "Si2–O10", "group": "OH₂", "length_ang": 1.928, "bond_order": 0.4, "charge": -0.72, "hydrogen_bonds_accepted": 0, "angle_from_the_leaving_atom": 174}], "other_changing_bonds": [{"atoms": "O3–H13", "length_ang": 1.194, "bond_order": 0.44}, {"atoms": "O11–H13", "length_ang": 1.224, "bond_order": 0.42}]}, {"point": "intermediate 2", "what": "an adduct", "molecules": "Si₂H₁₀NO₄⁺ + OH⁻ + 3 H₂O", "free_energy_at_25_C_kJ_per_mol": {"ωB97M-V": 87.9, "PBE0-D3(BJ)": 79.9, "r²SCAN-D4": 68.0, "LC-ωPBE-D3(BJ)": 84.2, "ωB97M-V in C-PCM": 89.9}, "energy_without_thermal_terms_by_ωB97M-V_kJ_per_mol": 18.6, "centre": "Si2", "centre's_charge": 1.85, "centre's_neighbours": [{"atoms": "Si2–N5", "group": "NH₂(Si), which leaves", "length_ang": 1.965, "bond_order": 0.42, "charge": -0.94, "hydrogen_bonds_accepted": 0}, {"atoms": "Si2–O1", "group": "OH", "length_ang": 1.663, "bond_order": 0.72, "charge": -0.92, "hydrogen_bonds_accepted": 0, "angle_from_the_leaving_atom": 88}, {"atoms": "Si2–O3", "group": "OH", "length_ang": 1.633, "bond_order": 0.78, "charge": -0.96, "hydrogen_bonds_accepted": 0, "angle_from_the_leaving_atom": 89}, {"atoms": "Si2–O4", "group": "OH", "length_ang": 1.664, "bond_order": 0.71, "charge": -0.92, "hydrogen_bonds_accepted": 0, "angle_from_the_leaving_atom": 87}, {"atoms": "Si2–O10", "group": "OH₂", "length_ang": 1.876, "bond_order": 0.44, "charge": -0.73, "hydrogen_bonds_accepted": 0, "angle_from_the_leaving_atom": 176}]}, {"point": "saddle 3", "what": "Between the two ends of its descents, H20 moves from O9 to O11 and H23 moves from O10 to O9.", "unstable_mode_per_cm": "750i", "that_mode_mostly_changes": ["O11–H20", "O9–H20"], "free_energy_at_25_C_kJ_per_mol": {"ωB97M-V": 83.5, "PBE0-D3(BJ)": 73.2, "r²SCAN-D4": 59.3, "LC-ωPBE-D3(BJ)": 78.1, "ωB97M-V in C-PCM": 84.4}, "energy_without_thermal_terms_by_ωB97M-V_kJ_per_mol": 23.2, "note": "By ωB97M-V, with the thermal terms, it lies under a neighbouring minimum, and so is no barrier from that side.", "centre": "Si2", "centre's_charge": 1.85, "centre's_neighbours": [{"atoms": "Si2–N5", "group": "NH₂(Si), which leaves", "length_ang": 1.981, "bond_order": 0.41, "charge": -0.93, "hydrogen_bonds_accepted": 0}, {"atoms": "Si2–O1", "group": "OH", "length_ang": 1.667, "bond_order": 0.71, "charge": -0.92, "hydrogen_bonds_accepted": 0, "angle_from_the_leaving_atom": 87}, {"atoms": "Si2–O3", "group": "OH", "length_ang": 1.643, "bond_order": 0.76, "charge": -0.95, "hydrogen_bonds_accepted": 0, "angle_from_the_leaving_atom": 88}, {"atoms": "Si2–O4", "group": "OH", "length_ang": 1.667, "bond_order": 0.7, "charge": -0.91, "hydrogen_bonds_accepted": 0, "angle_from_the_leaving_atom": 86}, {"atoms": "Si2–O10", "group": "OH₂", "length_ang": 1.832, "bond_order": 0.48, "charge": -0.76, "hydrogen_bonds_accepted": 0, "angle_from_the_leaving_atom": 176}], "other_changing_bonds": [{"atoms": "O9–H20", "length_ang": 1.15, "bond_order": 0.49}, {"atoms": "O9–H23", "length_ang": 1.367, "bond_order": 0.3}, {"atoms": "O10–H23", "length_ang": 1.095, "bond_order": 0.55}, {"atoms": "O11–H20", "length_ang": 1.282, "bond_order": 0.37}]}, {"point": "intermediate 3", "what": "an adduct", "molecules": "Si₂H₉NO₄ + 4 H₂O", "free_energy_at_25_C_kJ_per_mol": {"ωB97M-V": 26.9, "PBE0-D3(BJ)": 30.1, "r²SCAN-D4": 21.7, "LC-ωPBE-D3(BJ)": 28.3, "ωB97M-V in C-PCM": 32.4}, "energy_without_thermal_terms_by_ωB97M-V_kJ_per_mol": -48.6, "centre": "Si2", "centre's_charge": 1.85, "centre's_neighbours": [{"atoms": "Si2–N5", "group": "NH₂(Si), which leaves", "length_ang": 2.031, "bond_order": 0.38, "charge": -0.94, "hydrogen_bonds_accepted": 0}, {"atoms": "Si2–O1", "group": "OH", "length_ang": 1.675, "bond_order": 0.68, "charge": -0.9, "hydrogen_bonds_accepted": 1, "angle_from_the_leaving_atom": 84}, {"atoms": "Si2–O3", "group": "OH", "length_ang": 1.672, "bond_order": 0.7, "charge": -0.92, "hydrogen_bonds_accepted": 0, "angle_from_the_leaving_atom": 85}, {"atoms": "Si2–O4", "group": "OH", "length_ang": 1.675, "bond_order": 0.7, "charge": -0.92, "hydrogen_bonds_accepted": 0, "angle_from_the_leaving_atom": 84}, {"atoms": "Si2–O11", "group": "OH", "length_ang": 1.739, "bond_order": 0.61, "charge": -0.9, "hydrogen_bonds_accepted": 1, "angle_from_the_leaving_atom": 177}]}, {"point": "saddle 4", "what": "Between the two ends of its descents, Si2–N5 breaks.", "unstable_mode_per_cm": "175i", "that_mode_mostly_changes": ["Si2–N5"], "free_energy_at_25_C_kJ_per_mol": {"ωB97M-V": 28.6, "PBE0-D3(BJ)": 32.4, "r²SCAN-D4": 24.1, "LC-ωPBE-D3(BJ)": 33.5, "ωB97M-V in C-PCM": 32.1}, "energy_without_thermal_terms_by_ωB97M-V_kJ_per_mol": -38.5, "centre": "Si2", "centre's_charge": 1.88, "centre's_neighbours": [{"atoms": "Si2–N5", "group": "NH₂(Si), which leaves", "length_ang": 2.372, "bond_order": 0.22, "charge": -0.96, "hydrogen_bonds_accepted": 0}, {"atoms": "Si2–O1", "group": "OH", "length_ang": 1.655, "bond_order": 0.71, "charge": -0.9, "hydrogen_bonds_accepted": 1, "angle_from_the_leaving_atom": 80}, {"atoms": "Si2–O3", "group": "OH", "length_ang": 1.642, "bond_order": 0.76, "charge": -0.93, "hydrogen_bonds_accepted": 0, "angle_from_the_leaving_atom": 85}, {"atoms": "Si2–O4", "group": "OH", "length_ang": 1.66, "bond_order": 0.72, "charge": -0.92, "hydrogen_bonds_accepted": 0, "angle_from_the_leaving_atom": 78}, {"atoms": "Si2–O11", "group": "OH", "length_ang": 1.706, "bond_order": 0.64, "charge": -0.9, "hydrogen_bonds_accepted": 1, "angle_from_the_leaving_atom": 174}]}, {"point": "the products' complex", "molecules": "SiH₄O₄ + SiH₅N + 4 H₂O", "free_energy_at_25_C_kJ_per_mol": {"ωB97M-V": -15.8, "PBE0-D3(BJ)": -20.9, "r²SCAN-D4": -27.1, "LC-ωPBE-D3(BJ)": -12.8, "ωB97M-V in C-PCM": -15.4}, "energy_without_thermal_terms_by_ωB97M-V_kJ_per_mol": -76.0, "centre": "Si2", "centre's_charge": 1.93, "centre's_neighbours": [{"atoms": "Si2–N5", "group": "NH₂(Si), which leaves", "length_ang": 3.763, "bond_order": 0, "charge": -1.0, "hydrogen_bonds_accepted": 1}, {"atoms": "Si2–O1", "group": "OH", "length_ang": 1.642, "bond_order": 0.74, "charge": -0.92, "hydrogen_bonds_accepted": 0}, {"atoms": "Si2–O3", "group": "OH", "length_ang": 1.634, "bond_order": 0.76, "charge": -0.94, "hydrogen_bonds_accepted": 0}, {"atoms": "Si2–O4", "group": "OH", "length_ang": 1.623, "bond_order": 0.78, "charge": -0.95, "hydrogen_bonds_accepted": 0}, {"atoms": "Si2–O8", "group": "OH", "length_ang": 1.646, "bond_order": 0.72, "charge": -0.92, "hydrogen_bonds_accepted": 1}]}], "barrier": {"at_25_C_kJ_per_mol": {"ωB97M-V": 87.9, "PBE0-D3(BJ)": 79.9, "r²SCAN-D4": 68.4, "LC-ωPBE-D3(BJ)": 84.2, "ωB97M-V in C-PCM": 89.9}, "range_over_the_methods_kJ_per_mol": 21.5, "that_range_as_percent_of_ωB97M-V's_barrier": 24, "by_ωB97M-V_it_runs": "from the separate reactants to intermediate 2", "its_parts_by_ωB97M-V_kJ_per_mol": {"energy_in_a_vacuum": 1.5, "the_continuum": 17.1, "zero_point_energy": 12.4, "thermal_enthalpy": -7.0, "minus_T_times_entropy": 64.0}, "the_same_rise_by_the_structures'_B3LYP-D4_kJ_per_mol": 90.2}, "rates": [{"celsius": 25, "barrier_by_ωB97M-V_kJ_per_mol": 87.9, "log10_of_the_rate_per_second_in_pure_water": {"ωB97M-V": -2.6, "PBE0-D3(BJ)": -1.2, "r²SCAN-D4": 0.8, "LC-ωPBE-D3(BJ)": -2.0, "ωB97M-V in C-PCM": -3.0}}, {"celsius": 80, "barrier_by_ωB97M-V_kJ_per_mol": 99.9, "log10_of_the_rate_per_second_in_pure_water": {"ωB97M-V": -1.9, "PBE0-D3(BJ)": -0.7, "r²SCAN-D4": 1.0, "LC-ωPBE-D3(BJ)": -1.4, "ωB97M-V in C-PCM": -2.2}}, {"celsius": 160, "barrier_by_ωB97M-V_kJ_per_mol": 117.5, "log10_of_the_rate_per_second_in_pure_water": {"ωB97M-V": -1.2, "PBE0-D3(BJ)": -0.2, "r²SCAN-D4": 1.2, "LC-ωPBE-D3(BJ)": -0.8, "ωB97M-V in C-PCM": -1.4}}], "another_path": {"mechanism": "associative: the centre takes a new group, and the bond breaks afterwards", "points": ["the reactants' complex", "saddle 1", "intermediate 1", {"point": "saddle 5", "what": "Between the two ends of its descents, Si2–N5 breaks.", "unstable_mode_per_cm": "184i", "that_mode_mostly_changes": ["Si2–N5"], "free_energy_at_25_C_kJ_per_mol": {"ωB97M-V": 88.0, "PBE0-D3(BJ)": 85.0, "r²SCAN-D4": 73.5, "LC-ωPBE-D3(BJ)": 90.5, "ωB97M-V in C-PCM": 93.0}, "energy_without_thermal_terms_by_ωB97M-V_kJ_per_mol": 21.3, "centre": "Si2", "centre's_charge": 1.85, "centre's_neighbours": [{"atoms": "Si2–N5", "group": "NH₂(Si), which leaves", "length_ang": 2.441, "bond_order": 0.2, "charge": -0.98, "hydrogen_bonds_accepted": 0}, {"atoms": "Si2–O1", "group": "OH", "length_ang": 1.656, "bond_order": 0.72, "charge": -0.92, "hydrogen_bonds_accepted": 0, "angle_from_the_leaving_atom": 81}, {"atoms": "Si2–O3", "group": "OH", "length_ang": 1.654, "bond_order": 0.73, "charge": -0.91, "hydrogen_bonds_accepted": 0, "angle_from_the_leaving_atom": 86}, {"atoms": "Si2–O4", "group": "O", "length_ang": 1.581, "bond_order": 0.96, "charge": -1.06, "hydrogen_bonds_accepted": 2, "angle_from_the_leaving_atom": 86}, {"atoms": "Si2–O8", "group": "OH₂", "length_ang": 1.824, "bond_order": 0.46, "charge": -0.72, "hydrogen_bonds_accepted": 0, "angle_from_the_leaving_atom": 172}]}, "the products' complex"], "barrier_at_25_C_kJ_per_mol": {"ωB97M-V": 88.0, "PBE0-D3(BJ)": 85.0, "r²SCAN-D4": 73.5, "LC-ωPBE-D3(BJ)": 90.5, "ωB97M-V in C-PCM": 93.0}}, "net_reaction": {"about": "That bond's reaction with the neutral reagent, between separate molecules in the continuum with no explicit water, each at 1 mol/L but for water, which is pure. Against eight measured equilibria, ωB97M-V's net reactions are 28 kJ/mol (109%) too favourable for the four in which HF replaces a borate's OH, and 6 (47%) off on average for the rest.", "smiles": "O + O[Si](O)(O)N[SiH3] >> N[SiH3] + O[Si](O)(O)O", "free_energy_at_25_C_kJ_per_mol": {"ωB97M-V": -37.4, "PBE0-D3(BJ)": -35.2, "r²SCAN-D4": -40.4, "LC-ωPBE-D3(BJ)": -33.6, "CCSD(T)": -36.3, "ωB97M-V in C-PCM": -41.5}, "energy_without_thermal_terms_by_ωB97M-V_kJ_per_mol": -22.4}, "other_saddles_or_held_points": {"about": "These are the structures' own B3LYP-D4 energies, with no thermal terms, above the reactants' complex. None is on the paths above.", "list": [{"between": ["the reactants' complex", "an adduct"], "is_a_saddle": true, "energy_kJ_per_mol": 57.1, "changing_bonds_ang": ["Si–O 2.27"]}, {"between": ["intermediate 3", "an adduct"], "is_a_saddle": true, "energy_kJ_per_mol": 76.6, "changing_bonds_ang": ["N–H 1.40", "O–H 1.15"]}, {"between": ["the reactants' complex", "an adduct"], "is_a_saddle": true, "energy_kJ_per_mol": 84.1, "changing_bonds_ang": ["Si–O 1.83", "O–H 1.14", "O–H 1.29"]}, {"between": ["the reactants' complex", "an adduct"], "is_a_saddle": true, "energy_kJ_per_mol": 84.9, "changing_bonds_ang": ["O–H 1.06", "O–H 1.17", "O–H 1.44", "O–H 1.25"]}, {"between": ["intermediate 1", "an adduct"], "is_a_saddle": true, "energy_kJ_per_mol": 85.2, "changing_bonds_ang": ["O–H 1.15", "O–H 1.28"]}, {"between": ["an adduct", "an adduct"], "is_a_saddle": true, "energy_kJ_per_mol": 86.4, "changing_bonds_ang": ["O–H 1.19", "O–H 1.05", "O–H 1.47", "O–H 1.24"]}, {"between": ["intermediate 3", "an adduct"], "is_a_saddle": true, "energy_kJ_per_mol": 86.7, "changing_bonds_ang": ["O–H 1.33", "O–H 1.11", "O–H 1.33", "O–H 1.12"]}, {"between": ["the reactants' complex", "intermediate 3"], "is_a_saddle": true, "energy_kJ_per_mol": 88.5, "changing_bonds_ang": ["Si–O 1.98", "O–H 1.23", "O–H 1.19", "O–H 1.66"]}, {"between": ["the reactants' complex", "intermediate 2"], "is_a_saddle": true, "energy_kJ_per_mol": 89.7, "changing_bonds_ang": ["Si–O 2.02", "O–H 1.20", "O–H 1.22"]}]}, "starts_in_the_search": 9341, "series": ["Si–NHSiH₃, with NH₂ or OH on the centre, in which what changes is the number of OH groups on the centre", "Si–NHSiH₃, with OH or F on the centre, in which what changes is the number of F groups on the centre", "Si(OH)–NHSiH₃, with OH or NHSiH₃ on the centre, in which what changes is the number of NHSiH₃ groups on the centre", "Si(OH)₃ bound to N, in which what changes is the group that leaves", "Si(OH)₃ bound to SiH₃ through a bridge, in which what changes is the bridge", "Si(OH)₃–NHSiH₃ with each etchant"], "structures_ang": {"the separate cluster": ["O 0.000 -0.064 -2.437", "Si -0.489 0.270 -0.905", "O 0.130 1.678 -0.326", "O -2.114 0.338 -1.137", "N 0.019 -0.865 0.258", "Si 0.918 -0.615 1.723", "H 0.947 -0.204 -2.588", "H -0.049 2.507 -0.793", "H -2.675 0.465 -0.358", "H -0.240 -1.836 0.075", "H 2.266 -0.049 1.460", "H 1.068 -1.937 2.377", "H 0.219 0.311 2.650"], "the reactants' complex": ["O 1.105 -0.557 -1.109", "Si 1.277 -0.214 0.492", "O 1.596 1.393 0.608", "O -0.074 -0.610 1.337", "N 2.564 -1.112 1.165", "Si 2.887 -1.513 2.818", "O -0.783 -2.338 -1.776", "O -2.615 -0.296 -1.662", "O -2.203 0.998 0.726", "O -0.526 2.834 -0.395", "O -0.464 1.268 -2.601", "H 0.486 -1.303 -1.341", "H 0.897 2.012 0.287", "H -0.880 -0.056 1.199", "H 3.234 -1.480 0.487", "H 2.418 -2.875 3.192", "H 2.192 -0.534 3.687", "H 4.350 -1.461 3.072", "H -1.532 -1.695 -1.717", "H -0.964 -3.002 -1.093", "H -2.626 0.142 -0.777", "H -3.540 -0.368 -1.941", "H -2.859 1.286 1.378", "H -1.730 1.812 0.423", "H -0.583 3.792 -0.528", "H -0.529 2.417 -1.298", "H -1.303 0.780 -2.450", "H 0.205 0.681 -2.185"], "saddle 1": ["O -0.325 -2.091 0.815", "Si 0.277 -0.557 0.958", "O 0.620 0.296 -0.328", "O 0.147 0.153 2.447", "N 2.033 -1.222 1.337", "Si 3.042 -1.516 -0.147", "O 0.392 2.894 -0.323", "O -2.740 -0.838 -1.676", "O -2.065 2.770 0.815", "O -1.952 0.039 0.786", "O -0.255 -0.415 -2.676", "H -1.278 -2.182 0.676", "H 0.504 1.890 -0.351", "H -0.716 0.520 2.683", "H 1.973 -2.071 1.915", "H 3.560 -0.214 -0.599", "H 4.149 -2.401 0.277", "H 2.195 -2.188 -1.146", "H 0.367 3.178 -1.249", "H -1.169 2.926 0.413", "H -1.872 -0.711 -2.142", "H -3.368 -0.270 -2.147", "H -2.041 1.026 0.811", "H -2.011 3.139 1.709", "H -2.304 -0.229 -0.101", "H 2.510 -0.536 1.938", "H 0.124 -0.162 -1.772", "H 0.205 -1.230 -2.926"], "intermediate 1": ["O -0.381 -2.065 0.877", "Si 0.167 -0.491 0.960", "O 0.648 0.279 -0.352", "O 0.210 0.237 2.460", "N 1.962 -1.225 1.327", "Si 2.866 -1.629 -0.181", "O 0.364 2.845 -0.601", "O -2.714 -0.759 -1.502", "O -1.867 2.744 0.900", "O -1.726 0.096 0.808", "O -0.298 -0.441 -2.658", "H -1.334 -2.195 0.775", "H 1.125 3.267 -0.175", "H -0.607 0.654 2.768", "H 1.896 -2.031 1.959", "H 3.491 -0.400 -0.698", "H 3.920 -2.598 0.206", "H 1.950 -2.265 -1.144", "H 0.515 1.845 -0.498", "H -1.061 2.920 0.341", "H -1.884 -0.675 -2.046", "H -3.354 -0.156 -1.910", "H -1.839 1.093 0.845", "H -2.613 3.113 0.403", "H -2.154 -0.191 -0.055", "H 2.483 -0.515 1.856", "H 0.110 -0.178 -1.765", "H 0.127 -1.279 -2.896"], "saddle 2": ["O 0.166 -2.533 0.428", "Si 0.724 -0.966 0.557", "O 0.605 0.057 -0.677", "O 1.506 -0.532 1.966", "N 2.467 -1.611 -0.105", "Si 3.499 -0.310 -0.813", "O -3.041 1.267 -1.688", "O -3.039 -0.943 -0.140", "O -1.065 2.120 1.798", "O -0.952 -0.467 1.369", "O -0.713 2.081 -0.784", "H -0.703 -2.723 0.808", "H -0.040 1.060 -0.728", "H 0.953 -0.203 2.688", "H 2.283 -2.325 -0.820", "H 3.375 0.910 0.004", "H 4.896 -0.803 -0.757", "H 3.099 -0.111 -2.217", "H -2.972 1.085 -2.637", "H -0.954 2.272 0.806", "H -3.077 -0.173 -0.771", "H -2.883 -1.722 -0.694", "H -1.028 0.510 1.620", "H -1.954 2.436 2.017", "H -1.761 -0.663 0.794", "H 2.958 -2.112 0.645", "H -0.208 2.762 -1.250", "H -2.142 1.636 -1.419"], "intermediate 2": ["O 0.195 -2.504 0.232", "Si 0.752 -0.963 0.518", "O 0.716 0.152 -0.674", "O 1.510 -0.620 1.960", "N 2.499 -1.556 -0.158", "Si 3.623 -0.234 -0.666", "O -2.943 1.049 -1.880", "O -2.953 -1.041 -0.213", "O -1.098 2.039 1.747", "O -0.901 -0.480 1.263", "O -0.885 2.137 -0.777", "H -0.701 -2.720 0.526", "H 0.060 0.949 -0.705", "H 0.943 -0.337 2.691", "H 2.326 -2.176 -0.959", "H 3.468 0.912 0.245", "H 4.996 -0.783 -0.561", "H 3.320 0.104 -2.068", "H -2.703 0.786 -2.781", "H -1.042 2.220 0.730", "H -3.013 -0.284 -0.864", "H -3.789 -1.032 0.278", "H -1.004 0.500 1.544", "H -1.988 2.307 2.022", "H -1.726 -0.700 0.707", "H 2.937 -2.161 0.547", "H -0.481 2.907 -1.199", "H -2.119 1.530 -1.506"], "saddle 3": ["O 1.568 0.070 2.252", "Si 0.940 -0.465 0.803", "O 0.989 0.534 -0.501", "O 0.526 -2.067 0.607", "N 2.780 -1.037 0.343", "Si 2.978 -2.115 -1.092", "O -2.623 0.806 -2.162", "O -2.644 -1.026 -0.190", "O -1.258 2.384 1.438", "O -0.758 -0.020 1.329", "O -0.888 2.337 -0.952", "H 0.922 0.399 2.894", "H 0.260 1.206 -0.677", "H -0.397 -2.318 0.754", "H 3.178 -1.499 1.170", "H 2.872 -3.507 -0.616", "H 1.946 -1.788 -2.091", "H 4.327 -1.862 -1.647", "H -3.455 1.288 -2.276", "H -1.128 2.474 0.300", "H -2.723 -0.371 -0.937", "H -3.512 -1.036 0.240", "H -0.997 1.042 1.452", "H -2.194 2.530 1.641", "H -1.507 -0.406 0.773", "H 3.336 -0.182 0.229", "H -1.981 1.468 -1.746", "H -0.559 3.161 -1.339"], "intermediate 3": ["O 0.899 -0.195 0.077", "Si -0.174 -0.045 1.354", "O -1.813 -0.007 1.024", "O 0.368 -0.420 2.894", "N -0.373 -2.057 1.156", "Si 1.132 -3.015 0.927", "O 1.964 2.061 -1.069", "O -0.577 3.068 -0.822", "O -1.950 1.278 -2.440", "O -0.369 -0.961 -2.243", "O -0.086 1.683 1.526", "H 0.157 -0.740 -1.438", "H -2.190 0.884 1.035", "H 0.546 0.354 3.448", "H -1.005 -2.216 0.362", "H 2.232 -2.396 1.688", "H 1.421 -3.070 -0.518", "H 0.874 -4.381 1.442", "H 2.206 1.864 -1.987", "H 1.318 0.632 -0.268", "H 1.092 2.526 -1.123", "H -1.106 2.451 -1.382", "H -2.810 1.031 -2.070", "H -1.409 0.449 -2.403", "H 0.281 -1.050 -2.955", "H -0.895 -2.387 1.975", "H 0.784 2.040 1.757", "H -0.519 2.620 0.055"], "saddle 4": ["O -0.585 0.326 -0.066", "Si 0.996 0.316 0.426", "O 2.109 0.390 -0.779", "O 1.372 -0.467 1.840", "N 0.767 -1.957 -0.214", "Si -0.728 -2.706 0.348", "O -2.269 2.218 0.885", "O -0.543 2.900 2.906", "O 1.536 -0.716 -3.210", "O -1.104 -0.208 -2.705", "O 1.188 1.888 1.058", "H -0.980 0.018 -1.751", "H 1.969 -0.118 -1.613", "H 1.630 0.137 2.553", "H 1.610 -2.394 0.168", "H -0.573 -4.182 0.448", "H -1.794 -2.406 -0.630", "H -1.080 -2.190 1.687", "H -3.086 1.797 1.196", "H -1.173 1.051 0.277", "H -1.790 2.495 1.705", "H -0.569 2.325 3.686", "H 1.658 -1.650 -3.437", "H 0.556 -0.584 -3.144", "H -1.402 0.613 -3.124", "H 0.855 -2.005 -1.233", "H 1.268 2.592 0.398", "H 0.161 2.518 2.324"], "the products' complex": ["O -1.538 2.726 -2.023", "Si -0.963 1.508 -1.085", "O 0.559 1.875 -0.613", "O -1.050 0.205 -2.049", "N 0.686 -1.843 -1.545", "Si 2.319 -1.423 -2.000", "O -2.356 -1.320 1.051", "O -1.910 1.274 0.240", "O -0.904 2.030 2.602", "O 1.297 0.655 1.693", "O 0.280 -1.836 1.482", "H -1.696 3.585 -1.605", "H 0.912 1.431 0.200", "H -0.417 -0.560 -1.864", "H 0.280 -2.628 -2.060", "H 2.303 -0.946 -3.404", "H 2.769 -0.339 -1.097", "H 3.284 -2.551 -1.904", "H 0.562 -2.023 -0.541", "H -2.699 -1.842 0.310", "H -1.597 1.641 1.114", "H 0.998 -0.293 1.667", "H -0.700 -1.714 1.376", "H -0.725 2.978 2.697", "H 2.216 0.645 2.001", "H -0.025 1.616 2.434", "H 0.391 -2.450 2.223", "H -2.275 -0.401 0.702"], "saddle 5": ["O -0.843 -0.179 -2.325", "Si -0.002 -0.435 -0.922", "O 1.138 -1.633 -0.944", "O -0.598 0.097 0.442", "N -1.633 -2.242 -0.731", "Si -1.986 -2.601 0.956", "O -1.392 2.589 0.578", "O 1.285 0.803 -1.290", "O 0.304 3.190 -1.421", "O 1.123 0.285 2.406", "O 3.043 0.869 0.602", "H -0.380 0.315 -3.019", "H 0.852 -2.534 -0.745", "H -1.357 -3.054 -1.291", "H -2.423 -1.814 -1.221", "H -2.700 -3.901 1.082", "H -0.716 -2.710 1.707", "H -2.851 -1.538 1.505", "H -1.129 2.922 1.449", "H -1.105 1.619 0.564", "H 2.036 0.823 -0.596", "H 0.944 1.763 -1.372", "H 0.948 3.872 -1.175", "H -0.330 3.127 -0.654", "H 0.426 0.170 1.682", "H 1.198 -0.582 2.830", "H 2.448 0.621 1.362", "H 3.700 0.158 0.542"]}, "run_times": ["search by a learned potential (OrbMol-v2) plus a model of solvation (28 atoms): 710 s on 32 vCPUs (Intel Xeon).", "convergence of saddles, with the descents to their ends, by B3LYP-D4 in C-PCM water, in PySCF, 14 runs (28 atoms): 294 to 1,263 s each on 8 vCPUs (AMD EPYC, Intel Xeon).", "relaxation of the lowest candidates by B3LYP-D4 in C-PCM water, in PySCF, 5 runs (28 atoms): 311 to 478 s each on 8 vCPUs (AMD EPYC, Intel Xeon).", "vibrations by B3LYP-D4 in C-PCM water, in PySCF, 10 runs (28 atoms): 882 to 1,330 s each on 16 vCPUs (AMD EPYC, Intel Xeon).", "def2-TZVPD single points in PySCF, in four functionals in SMD water, and in ωB97M-V also in C-PCM and a vacuum, 19 runs (3 to 28 atoms): 18 to 1,508 s each on 4 vCPUs (AMD EPYC, Intel Xeon).", "search by a learned potential (OrbMol-v2) plus a model of solvation, 2 runs (13 to 15 atoms): 157 to 538 s each on 16 vCPUs (AMD EPYC).", "relaxation of the lowest candidates by B3LYP-D4 in C-PCM water, in PySCF, 5 runs (3 to 15 atoms): 17 to 172 s each on 4 vCPUs (AMD EPYC).", "vibrations by B3LYP-D4 in C-PCM water, in PySCF, 5 runs (3 to 15 atoms): 7 to 272 s each on 4 vCPUs (AMD EPYC).", "search by a learned potential (OrbMol-v2) plus a model of solvation, 3 runs (3 to 9 atoms): 10 to 208 s each on 4 vCPUs (AMD EPYC)."]}